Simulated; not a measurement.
{"formula": "Y6AuTe3S2", "space_group": "C2/m", "property": "Mössbauer parameters", "of": {"nucleus": "197Au"}, "method": {"name": "r²SCAN+rVV10", "program": "dft", "known_error": "Those of linear gold(I) were 11 to 38% too small, and those of square-planar gold(III) up to 1.9 mm/s off, most of all where the measured one is near zero."}, "notes": ["Spin–orbit coupling is left out, which can move the gradients at and beside Au and Te. In our tests it moved some heavy elements' by next to nothing, and Bi's in Bi₂Se₃ by over half.", "The line was fitted to shifts from −1.47 to +2.45 mm/s, so one outside that range may be further off."], "caution": "Some of these results are doubtful; see the notes after them.", "values": {"sites": {"Au": {"isomer_shift_mm_per_s": null, "quadrupole_splitting_mm_per_s": -0.42}}}, "structure": {"cell": {"a": 7.184, "b": 12.41, "c": 7.35, "beta": 108.88}, "sites": [["Y", "4i", 0.2624, 0, 0.7818], ["Y", "8j", 0.2396, 0.1673, 0.2181], ["Au", "2a", 0, 0, 0], ["Te", "2d", 0, 0.5, 0.5], ["Te", "4h", 0, 0.1677, 0.5], ["S", "4g", 0, 0.3341, 0]], "relaxed_in": "r²SCAN+rVV10", "starting_structure": "a calculated one from the Alexandria database"}, "ground_state": {"method": "r²SCAN+rVV10", "program": "dft", "energy_above_hull_meV_per_atom": 30, "magnetic_order": "none"}, "notes_on_the_results": {"notes": ["The parameters are for atoms at rest. Velocities are for the γ ray of 77.3 keV. The splitting has the sign of eQVzz, for the ground level's tabulated quadrupole moment Q of +547 mb (Stone, IAEA, INDC(NDS)-0833, 2021).", "At Au the isomer shift comes out as +8.08 mm/s.", "At Au, a coarser mesh of k-points changes the quadrupole splitting by 0.11 mm/s.", "So its gradient, in 10²¹ V/m², isn't given as a value: Vzz = −3.68 along a and η = 0.63.", "By Löwdin's projections in the DFT code, Au's d orbitals hold 9.48 electrons, and dxy + dx²−y² − (dxz + dyz)/2 − dz² is +0.01, with z along the axis of Vzz. These counts move charge from anions to cations, so they compare only between sites with like neighbours, and to about 0.03 electron. A positive imbalance makes Vzz more positive, but uneven p orbitals, which aren't counted, often outweigh it.", "The isomer shift is against a source in Pt, from the density at the nucleus by a straight line that is fitted to the measured shifts of 12 sites. It misses those by nearly a fifth of their range, so the shift isn't given as a value."]}, "run_times": {"this_property": ["r²SCAN+rVV10 single point with electric field gradients (12 atoms, 600 k-points): 1.9 min on 4 vCPUs (Intel Xeon).", "r²SCAN+rVV10 single point with electric field gradients on a coarser k-mesh as a check (12 atoms, 288 k-points): 52 s on 4 vCPUs (Intel Xeon).", "r²SCAN+rVV10 single point (12 atoms, 288 k-points): 20 s on 16 vCPUs (AMD EPYC).", "Together these used 17 vCPU-minutes."]}}